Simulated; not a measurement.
{"defect": "interstitial O", "place": "0.3 Å into the GaN from interface 1, the Ga face, (0001), of GaN under HfO₂", "stack": "HfO₂ on GaN(0001)", "series": ["interstitial O in a stack of HfO₂ on GaN(0001), by its depth at interface 1, the Ga face, (0001), of GaN under HfO₂"], "model": "The clean cell has 263 atoms and is 11.5 × 11.5 Å in the plane. It repeats 13 Å of GaN and 10 Å of amorphous HfO₂, with no vacuum. The cell is a periodic stack of 13 Å of GaN(0001), at its own r²SCAN lattice in the plane, and 10 Å of amorphous HfO₂, of about 9.7 g/cm³. The channel's two faces have 14 Ga–O, 12 N–Hf, 3 N–H and 1 Ga–H bonds. The film has just enough oxygen to close every shell. The learned potentials NEP89 and PET-MAD melted the film and cooled it over about 110 ps, with restraints that kept the faces' chosen bonds, the layers and a small dipole, and kept it from crystallising. It was chosen from several such quenches for a clean gap and a weak field in the channel, in r²SCAN. r²SCAN made and undid 12 defects in it, to let it settle, and relaxed its atoms and its period. A real interface has many local structures, and this is only one model.", "method": "Plane-wave PAW DFT in our DFT code, with waves that fade out about a cutoff of 510 eV and end at 561, the one k-point (¼, ¼, ¼) and 0.01 eV of Gaussian smearing. The meta-GGA r²SCAN and the screened hybrid HSE06 each relaxed all the atoms, at a fixed lattice. The learned potential PET-MAD, which knows no charge, relaxed 76 starts near this site and proposed 30 forms. Rough neutral single points, and then the relaxed states' orbitals, suggested which charges could be stable with the Fermi level between about -1.0 and 4.6 eV on HSE06's scale below. No charge past ±4 was tried, nor past ±2 in a cell that differs from the clean one only by an O atom or an added H. r²SCAN relaxed the likeliest forms, and some that were built by rule, with the charge 0, −1 or −2. In each charge that it held, it also relaxed any new form among the lowest two that another learned potential found from those forms and 32 or more distortions. That search had two rounds, whose starts and forms are counted together, repeats included. The second had more and other distortions, and handed up to twice as many forms to r²SCAN. HSE06 relaxed the lowest of them and further starts, with the charge 0, −1 or −2. Each charge's lowest state was then solved again, in every functional, with a free spin and a search for lower electronic states. A charge counts only if it stays at the defect. Its periodic images are removed by this study's own solution of Komsa and Pasquarello's model, with a Gaussian charge and a fitted dipole between layers of calculated permittivity, lined up at the far atoms. As a check, HSE06 relaxed each state again in a cell of twice the area, without that search. A layer's band edges are calculated apart, in the same functional on a k-mesh, and lined up by the potential at its inner atoms. They are the bulk material's, and lack a thin layer's confinement, though a monolayer's are those of the lone sheet. A crystal's have r²SCAN's shift from spin–orbit coupling, which nothing else has, and a glass's lie in the tails of its bands. No energy has vibrations or temperature.", "known_errors": "Against 10 measured levels of dangling bonds at Si and SiC under SiO₂, HSE06 was 0.58 eV off on average (28% of the gap). That failed our check, as it did no better between like cases than predicting no change. On Si its +1/0 levels were on average 0.31 eV too low (28%), and its 0/−1 levels 0.13 eV too high (12%). On SiC those of a C adatom over a second-layer C, which may not be the measured centre, were 2.01 eV too high (62%). On the hollow site, which was tried afterwards, its +1/0 level was 0.43 eV too low (13%), and its 0/−1 level 0.92 eV too high (28%). Against 46 measured levels of main-group defects in bulk crystals, placed in the middle of such stacks' channels, HSE06 gave a value for 43, and was 0.13 eV off on average (7% of the gap). That missed our marks, but beat predicting no change between like cases. Against 24 measured levels of transition metals placed likewise, HSE06 was 0.18 eV off on average (13% of the gap). That passed our check. Against 9 measured levels in insulators, which are less surely assigned, HSE06 gave a value for 7, and was 0.54 eV off on average (8% of the insulator's calculated gap), mostly too low. That missed our marks, but beat predicting no change between like cases. Against 36 measured valence offsets at insulators, HSE06 was 0.73 eV off on average (36% of their size), mostly too low. That missed our marks, but beat predicting no change between like cases. HSE06's isotropic hyperfine couplings were a median of 22% from 9 measured ones. That missed our marks, but beat predicting no change between like cases. This stack's HSE06 barrier for holes from GaN into amorphous HfO₂, at its (0001) face, is 0.45 eV (75%) over the median of 5 laboratories' measurements, which span 1.1 eV. This stack's HSE06 barrier for holes from GaN into amorphous HfO₂, at its (000-1) face, is 0.71 eV (51%) under one laboratory's measurement. A 4×4 k-mesh moved r²SCAN's formation energies of seven defects by up to 0.03 eV (about 1%) in a stack on Si that is 12 Å wide, and a Si vacancy's by 0.18 eV (about 5%) in one of 11 Å. The search for forms had one round unless the method says two, and it can miss a lower one, above all in a glass. After one round, a harder search put some charge over 0.1 eV lower in r²SCAN in 18 of 70 random defects, by 0.55 eV on average (19% of those formation energies) and up to 1.3. After two, a third round did so in 8 of 50 others, by 0.47 eV on average (23% of those formation energies) and up to 1.0. A state with fewer than two unpaired electrons had our DFT code's light search for lower electronic states, and its standard one lowered none of 180 such states. In 139 defects, VASP's r²SCAN levels on the same structures differed by 0.02 eV on average (0.8% of the first layer's HSE06 gap).", "notes": ["In HSE06's charge −1 and −2 the added atom has pushed one of the stack's own over 2 Å away. The place given is the added atom's, and the trap may lie several Å from it.", "In charge −1 it lies 1.0 Å into the amorphous HfO₂ from interface 1, the Ga face, (0001), of GaN under HfO₂.", "In charge −2 it lies 1.1 Å into the amorphous HfO₂ from interface 1, the Ga face, (0001), of GaN under HfO₂.", "In the cell of twice the area, the stack rearranged far from the defect in charge 0, so that gives no check."], "conventions": "Edges, levels and orbitals count from each functional's own valence edge of GaN, where that layer comes nearest to the defect. A formation energy has the Fermi level there, and exchanges atoms with O₂ molecules. Atoms keep their numbers in the clean stack. The near atoms' places count from the defect's centre, with z across the layers. Each is at its periodic image nearest that, so a bond may cross the cell's edge. An IAO charge is an atom's charge in our DFT code's intrinsic atomic orbitals. A distortion includes any shift of whole layers against each other, which so small a cell can exaggerate.", "band_edges_eV": {"HSE06": {"GaN": {"valence": 0.0, "conduction": 3.21}, "amorphous HfO₂": {"valence": -1.05, "conduction": 4.5}}, "HISS": {"GaN": {"valence": 0.0, "conduction": 4.06}, "amorphous HfO₂": {"valence": -1.23, "conduction": 5.12}}, "TASK": {"GaN": {"valence": 0.0, "conduction": 3.11}, "amorphous HfO₂": {"valence": -0.93, "conduction": 4.39}}, "r²SCAN": {"GaN": {"valence": 0.0, "conduction": 2.36}, "amorphous HfO₂": {"valence": -0.84, "conduction": 3.61}}, "G₀W₀ from HSE06, in the bulk crystal, on HSE06's scale, with no like correction to the defect's levels": {"known_error": "G₀W₀'s edges aren't shown to be better than the hybrids'. It has no vertex terms or vibrations, its gap of Si is 1.41 eV, or 26% over the 1.12 measured at room temperature, and a start from r²SCAN made seven crystals' gaps 6 to 15% narrower.", "GaN": {"valence": -0.8, "conduction": 3.11}}}, "lowest held charges as the Fermi level rises through the gap of GaN": {"HSE06": ["0", "−2"], "HISS": ["0", "−2"], "TASK": ["0", "−2"], "r²SCAN": ["0", "−2"]}, "charge_transition_levels": [{"charges": "0/−1", "eV": {"HSE06": 1.87, "HISS": 2.51, "TASK": 1.15, "r²SCAN": 0.98}, "against GaN": {"in the gap": ["HSE06", "HISS", "TASK", "r²SCAN"]}, "in_HSE06": {"both_charges_can_be_the_lowest": false, "note": "The two charges differ in their bonds, so the distortion and any relaxation energy include that rebonding, which may have a barrier.", "from the edges of GaN, eV": {"over_valence": 1.87, "under_conduction": 1.34}, "from the edges of amorphous HfO₂, eV": {"over_valence": 2.92, "under_conduction": 2.63}}}, {"charges": "0/−2", "eV": {"HSE06": 1.2, "HISS": 1.67, "TASK": 0.59, "r²SCAN": 0.54}, "against GaN": {"in the gap": ["HSE06", "HISS", "TASK", "r²SCAN"]}, "in_HSE06": {"both_charges_can_be_the_lowest": true, "note": "The two charges differ in their bonds, so the distortion and any relaxation energy include that rebonding, which may have a barrier.", "from the edges of GaN, eV": {"over_valence": 1.2, "under_conduction": 2.01}, "from the edges of amorphous HfO₂, eV": {"over_valence": 2.25, "under_conduction": 3.3}}}, {"charges": "−1/−2", "eV": {"HSE06": 0.53, "HISS": 0.84, "TASK": 0.03, "r²SCAN": 0.1}, "against GaN": {"in the gap": ["HSE06", "HISS", "TASK", "r²SCAN"]}, "in_HSE06": {"both_charges_can_be_the_lowest": false, "from the edges of GaN, eV": {"over_valence": 0.53, "under_conduction": 2.68}, "from the edges of amorphous HfO₂, eV": {"over_valence": 1.58, "under_conduction": 3.97}, "at the fixed atoms of charge −1": {"vertical_level_eV": 1.71, "relaxation_energy_eV": 1.18}, "eV in a cell of twice the area": 0.58}}], "U = E(q+1) + E(q−1) − 2E(q), in eV, by q": {"−1": {"HSE06": -1.34, "HISS": -1.67, "TASK": -1.12, "r²SCAN": -0.87}}, "charge_states": [{"charge": "0", "formation_energy_eV": {"HSE06": 0.57, "HISS": 0.36, "r²SCAN": 0.42}, "in_HSE06": {"net_spin_moment_mu_B": 0, "atoms": [{"atom": "O264", "bonds_angstrom": {"N133": 1.465, "Ga149": 1.828}, "bond_angles_degrees": [117.9], "iao_charge": -0.52}, {"atom": "N133", "bonds_angstrom": {"O264": 1.465, "Ga148": 1.911, "Ga138": 1.949, "Ga118": 2.016}, "bond_angles_degrees": [83.9, 100.9, 106.5, 112.4, 121.5, 131.9], "iao_charge": -0.51, "iao_charge_in_the_clean_stack": -0.85}, {"atom": "Ga149", "bonds_angstrom": {"O264": 1.828, "O164": 1.866, "N131": 1.921, "N134": 1.944}, "bond_angles_degrees": [99.2, 99.8, 101.5, 110.8, 119.4, 127.1], "iao_charge": 0.99, "iao_charge_in_the_clean_stack": 0.93}, {"atom": "O152", "bonds_angstrom": {"Ga137": 1.87, "Hf223": 2.038, "Hf238": 2.291}, "bond_angles_degrees": [100.8, 116.8, 122.0], "iao_charge": -0.77, "iao_charge_in_the_clean_stack": -0.79}, {"atom": "Hf222", "bonds_angstrom": {"O156": 1.996, "O211": 2.058, "O179": 2.112, "O218": 2.198, "O153": 2.319, "O193": 2.379, "O235": 2.567}, "iao_charge": 1.66, "iao_charge_in_the_clean_stack": 1.64}], "new_bonds_angstrom": {"N133–O264": 1.47, "Ga149–O264": 1.83, "O164–Hf228": 2.37, "O193–Hf222": 2.38}, "broken_bonds_angstrom": {"N133–Ga149": 2.83, "O152–Hf222": 3.06}, "largest_move_of_a_host_atom_angstrom": {"within 5 Å": 0.58, "beyond": 0.52}, "included_correction_for_periodic_images_eV": 0.0, "near_atoms_angstrom": {"O264": [0.0, 0.0, 0.0], "N133": [0.47, -0.78, -1.15], "Ga149": [-1.53, 0.97, -0.21], "Ga138": [2.23, -0.18, -0.56], "Ga148": [-0.19, -2.52, -0.7], "O164": [-2.18, 0.89, 1.54], "N134": [-0.81, 2.54, -1.11], "O163": [-0.29, -2.69, 1.15], "O241": [0.5, 0.55, 2.9], "O153": [2.83, -0.15, 1.23], "N124": [2.35, 1.67, -1.16], "Ga118": [0.2, -0.56, -3.13], "Ga139": [1.0, 2.98, -0.61], "N131": [-3.0, 0.23, -1.2], "Hf204": [2.11, 1.56, 2.1], "O154": [1.16, 3.16, 1.26], "N130": [-2.0, -2.9, -1.22], "Hf223": [1.32, -3.48, 2.22], "Ga137": [2.96, -3.2, -0.66], "O235": [2.11, -2.04, 3.45], "O152": [3.06, -3.19, 1.21], "O179": [3.03, 0.52, 3.67], "Hf222": [4.32, -0.91, 2.82], "O156": [5.51, -1.01, 1.22], "O211": [5.44, 0.81, 2.94], "O193": [-5.02, -1.25, 3.83], "O218": [4.59, -2.91, 3.72], "Hf238": [4.47, -4.59, 2.35]}}, "higher_forms_without_the_electronic_search": {"r²SCAN": [{"eV_higher": 0.17, "net_spin_moment_mu_B": 0, "new_bonds_angstrom": {"N133–O264": 1.5, "Ga138–O264": 1.82, "O164–Hf228": 2.54, "O193–Hf222": 2.4}, "broken_bonds_angstrom": {"N133–Ga138": 2.77, "O152–Hf222": 3.08}}, {"eV_higher": 0.23, "net_spin_moment_mu_B": 0, "new_bonds_angstrom": {"Ga138–O264": 1.91, "O153–O264": 1.48, "O164–Hf228": 2.54, "O193–Hf222": 2.18, "Hf204–O264": 2.16, "Hf222–O239": 2.65, "Hf228–O247": 2.53}, "broken_bonds_angstrom": {"Ga138–O153": 2.56, "O152–Hf222": 3.39}}, {"eV_higher": 0.33, "net_spin_moment_mu_B": 0, "new_bonds_angstrom": {"Ga149–O264": 1.9, "O164–Hf228": 2.31, "O164–O264": 1.48, "Hf172–O264": 2.18}, "broken_bonds_angstrom": {"Ga149–O164": 2.63}}, {"eV_higher": 0.69, "net_spin_moment_mu_B": 0, "new_bonds_angstrom": {"Hf172–O264": 2.2, "Hf185–O264": 2.15, "Hf228–O247": 2.53, "O241–O264": 1.48}}, {"eV_higher": 1.15, "net_spin_moment_mu_B": 0, "new_bonds_angstrom": {"Ga148–O264": 2.0, "O163–O264": 1.51, "Hf223–O264": 2.31}}]}}, {"charge": "−1", "formation_energy_eV": {"HSE06": 2.44, "HISS": 2.87, "r²SCAN": 1.4}, "in_HSE06": {"net_spin_moment_mu_B": 1, "atoms": [{"atom": "O264", "bonds_angstrom": {"Ga149": 1.87, "Hf172": 1.947}, "bond_angles_degrees": [151.7], "iao_charge": -0.76}, {"atom": "O164", "bonds_angstrom": {"Ga138": 1.958, "Hf204": 2.083, "Ga139": 2.087, "Ga149": 2.211}, "bond_angles_degrees": [92.3, 98.2, 99.5, 102.9, 108.9, 150.6], "iao_charge": -0.58, "iao_charge_in_the_clean_stack": -0.77}, {"atom": "N124", "bonds_angstrom": {"Ga142": 1.948, "Ga109": 1.979, "Ga139": 2.035, "Ga138": 2.041}, "bond_angles_degrees": [107.7, 108.5, 108.6, 109.0, 110.2, 112.6], "iao_charge": -0.75, "iao_charge_in_the_clean_stack": -0.87}, {"atom": "Hf172", "bonds_angstrom": {"O264": 1.947, "O241": 2.026, "O232": 2.078, "O199": 2.136, "O247": 2.138, "O180": 2.153}, "iao_charge": 1.51, "iao_charge_in_the_clean_stack": 1.53}], "new_bonds_angstrom": {"Ga138–O164": 1.96, "Ga139–O164": 2.09, "Ga149–O264": 1.87, "O164–Hf204": 2.08, "Hf172–O264": 1.95}, "broken_bonds_angstrom": {"O164–Hf172": 3.68}, "largest_move_of_a_host_atom_angstrom": {"within 5 Å": 2.7, "beyond": 0.21}, "hirshfeld_spins": {"O164": 0.44, "N124": 0.37}, "hyperfine_couplings_MHz": [{"atom": "O164", "isotope": "O-17", "isotropic": -41.4, "principal_values": [-198.9, 36.9, 37.6]}, {"atom": "N124", "isotope": "N-14", "isotropic": 35.0, "principal_values": [13.4, 13.6, 78.0]}, {"atom": "Ga142", "isotope": "Ga-69", "isotropic": -63.1, "principal_values": [-69.7, -69.2, -50.4]}, {"atom": "Ga109", "isotope": "Ga-69", "isotropic": -41.3, "principal_values": [-55.2, -54.3, -14.4]}], "localised_orbitals": [{"eV": 1.53, "spin": "down", "filling": 0.0, "share_on_the_near_atoms": 0.45, "largest_shares": {"O164": 0.39, "N124": 0.33}}], "included_correction_for_periodic_images_eV": 0.06, "near_atoms_angstrom": {"N133": [0.16, -0.63, -1.21], "Ga149": [-1.11, 0.72, -0.41], "O164": [0.88, 1.18, 0.45], "Ga138": [1.96, -0.13, -0.52], "O264": [-1.75, 0.8, 1.34], "Ga148": [-0.26, -2.41, -0.72], "O163": [-0.29, -2.57, 1.15], "N134": [-0.77, 2.51, -1.2], "O241": [0.53, 0.6, 3.0], "O153": [2.85, -0.15, 1.25], "N131": [-2.91, 0.19, -1.21], "Ga118": [0.16, -0.59, -3.15], "N124": [2.41, 1.73, -1.22], "Ga139": [0.98, 3.01, -0.54], "Hf204": [2.08, 1.65, 2.08], "Hf172": [-1.47, 0.81, 3.27], "N130": [-2.05, -2.93, -1.22], "O154": [1.32, 3.43, 1.28], "O247": [-1.98, -1.27, 3.29], "Ga109": [2.34, 1.7, -3.2], "Ga142": [4.16, 2.25, -0.54], "O199": [-0.96, -0.14, 5.12], "O232": [-3.46, 0.95, 3.83], "O180": [-1.22, 2.58, 4.47]}}, "change of HSE06's formation energy in a cell of twice the area, eV": 0.0}, {"charge": "−2", "formation_energy_eV": {"HSE06": 2.97, "HISS": 3.71, "r²SCAN": 1.5}, "in_HSE06": {"net_spin_moment_mu_B": 0, "atoms": [{"atom": "O264", "bonds_angstrom": {"Ga149": 1.927, "Hf172": 1.95, "Hf228": 2.714}, "bond_angles_degrees": [84.6, 133.5, 139.3], "iao_charge": -0.77}, {"atom": "O164", "bonds_angstrom": {"Ga138": 1.997, "Ga149": 2.002, "Hf204": 2.01, "Ga139": 2.171}, "bond_angles_degrees": [93.1, 94.7, 94.8, 99.3, 100.7, 157.8], "iao_charge": -0.76, "iao_charge_in_the_clean_stack": -0.77}, {"atom": "Hf172", "bonds_angstrom": {"O264": 1.95, "O241": 2.001, "O232": 2.072, "O247": 2.128, "O199": 2.138, "O180": 2.154}, "iao_charge": 1.5, "iao_charge_in_the_clean_stack": 1.53}], "new_bonds_angstrom": {"Ga138–O164": 2.0, "Ga139–O164": 2.17, "Ga149–O264": 1.93, "O164–Hf204": 2.01, "Hf172–O264": 1.95, "Hf228–O264": 2.71}, "broken_bonds_angstrom": {"O164–Hf172": 3.52}, "largest_move_of_a_host_atom_angstrom": {"within 5 Å": 2.48, "beyond": 0.21}, "included_correction_for_periodic_images_eV": 0.23, "near_atoms_angstrom": {"Ga149": [-1.06, 0.73, -0.29], "N133": [0.16, -0.62, -1.22], "O164": [0.7, 1.11, 0.59], "Ga138": [1.92, -0.02, -0.53], "O264": [-1.94, 0.72, 1.42], "Ga148": [-0.24, -2.4, -0.72], "O163": [-0.29, -2.58, 1.16], "N134": [-0.76, 2.5, -1.18], "O153": [2.85, -0.14, 1.24], "N131": [-2.89, 0.2, -1.19], "Ga139": [1.03, 2.92, -0.56], "O241": [0.49, 0.59, 3.09], "Ga118": [0.17, -0.57, -3.14], "N124": [2.43, 1.74, -1.28], "Hf204": [1.98, 1.6, 2.06], "Hf172": [-1.49, 0.78, 3.32], "N130": [-2.03, -2.92, -1.21], "O154": [1.34, 3.42, 1.26], "O247": [-1.97, -1.29, 3.31], "Hf228": [-4.34, -0.21, 2.28], "O199": [-1.03, -0.18, 5.17], "O232": [-3.48, 0.98, 3.87], "O180": [-1.24, 2.57, 4.49]}}, "change of HSE06's formation energy in a cell of twice the area, eV": 0.05, "higher_forms_without_the_electronic_search": {"r²SCAN": [{"eV_higher": 0.98, "net_spin_moment_mu_B": 0, "new_bonds_angstrom": {"Ga138–O264": 1.97, "Ga148–O264": 1.98, "Hf223–O264": 2.04}}]}}], "to_add_to_HSE06's_formation_energies_eV": {"with O from amorphous HfO₂ that is in equilibrium with the element Hf": 5.2}, "agreement_of_the_functionals": {"formation_energies_of_one_sign": "3 of 3"}, "run_times": ["r²SCAN relaxation in our DFT code (263 atoms): 176 s on 16 vCPUs (AMD EPYC).", "search of the defect's forms with the learned potential PET-MAD, 2 runs (264 atoms): 351 to 504 s each on 16 vCPUs (Intel Xeon).", "r²SCAN single point with a search for lower states in our DFT code (263 atoms): 182 s on 32 vCPUs (AMD EPYC).", "r²SCAN rough single points on the proposed forms in our DFT code, 7 runs (264 atoms): 130 to 347 s each on 16 vCPUs (AMD EPYC 9755, Intel Xeon 6975P-C).", "r²SCAN relaxation in our DFT code, 20 runs (263 to 264 atoms): 13 to 29 s each on one H100.", "relaxations with a learned potential, and not DFT, 6 runs (264 atoms): 9 to 15 s each on one shared H100.", "r²SCAN single point with a search for lower states in our DFT code, 3 runs (264 atoms): 17 to 19 s each on one H100.", "HSE06 relaxation in our DFT code, 2 runs (263 to 526 atoms): 33 to 49 s each on one H200.", "HSE06 single point with a search for lower states in our DFT code (263 atoms): 1,140 s on 32 vCPUs (AMD EPYC).", "HSE06 relaxation in our DFT code, 8 runs (264 to 527 atoms): 22 to 131 s each on one H100.", "HSE06 single point with a search for lower states in our DFT code, 4 runs (264 atoms): 59 to 64 s each on one H100.", "HISS single point with a search for lower states in our DFT code, 3 runs (264 atoms): 76 to 79 s each on one H100.", "HISS single point with a search for lower states in our DFT code (263 atoms): 1,463 s on 32 vCPUs (AMD EPYC).", "TASK single point with a search for lower states in our DFT code, 3 runs (264 atoms): 18 to 19 s each on one H100.", "TASK single point with a search for lower states in our DFT code (263 atoms): 170 s on 32 vCPUs (AMD EPYC)."]}